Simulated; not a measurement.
{"material": "amorphous Y₂O₃", "defect": "Pd in place of Y", "method": "These results are calculated by density functional theory, in the hybrid HSE06 unless a key names another functional. The film is modelled by 6 periodic cells, with no surface, which were chosen from 12 for a low energy and a wide gap. First the learned potential PET-MAD-S 1.6 quenched them from the melt at about 600 K/ps, with springs to keep hot anions from pairing. r²SCAN then aged each by keeping whichever of over 100 local disturbances lowered it, and r²SCAN+rVV10 relaxed it to zero stress. Plain r²SCAN then relaxed its atoms once more. Each site is a random Y atom of a cell. The film only relaxes about the defect, and isn't melted or annealed with it, so an impurity that was there during growth may be bonded otherwise. Our plane-wave PAW DFT code relaxed each charge at fixed volume and spin, first in r²SCAN (500 eV) from distorted starts and from the neighbouring charges' structures, and then in HSE06 (450 eV) from the best of those, at the k-point (¼, ¼, ¼), with Γ too for the band edges. Spin–orbit coupling and zero-point motion are left out. Charged cells have Kumagai and Oba's correction, and vertical levels that of Gake et al., both in our own code, with the film's dielectric constants from perturbation theory in r²SCAN, at Γ in one to three of its cells.", "known_error": "In our tests, mostly on vacancies, H and main-group guests in oxides and nitrides, a site's thermodynamic level in HSE06 moved by 0.05 eV in VASP at the same structures (root mean square), by 0.2 in a cell four times as large, and by 0.2 with 60% more starts, which moved a mean of six sites by 0.1. Most hardly moved, and a few by 1 eV or more. Those starts moved HSE06's vertical levels by 0.4 eV, and formation energies in both HSE06 and r²SCAN by 0.2, apart from two sites in Si₃N₄. Where we compared them, HSE06's gaps of such cells lay from about 1.5 eV under measured ones (SiO₂ and AlN) to about 1 over (Nb₂O₅), so whether a level near an edge is in a real film's gap isn't settled.", "check_against_measurements": "In HSE06, eleven vertical levels in amorphous oxides were 0.9 eV from measured absorption, photoemission and detrapping energies (root mean square), which misses our bar of 0.6, though an absorption also has the attraction that these leave out. The error in a change was 1.2 eV, against 2.1 for predicting none. HSE06's thermodynamic levels in two silicate glasses failed against redox potentials in melts: under 80% of pairs were in order, and changes were worse than predicting none. A melt compensates each charge and these cells don't, and the errors follow the defect's charge, by about 1 eV for each unit.", "definitions": "A level is the Fermi level at which two relaxed charges are equal in energy, whatever barrier lies between them. A vertical level keeps the atoms of its first charge, and has no attraction between electron and hole. Each method's edges are its own highest filled and lowest empty levels of the same cell with nothing added. They can be tail states, and they and the film's own traps can lie on the miscoordinated atoms that a fast quench leaves. U is the level at which a charge gains an electron less that at which it loses one. It is given only at sites where every carrier is on or beside the defect, and the spin on the Pd changes in both steps with no bond between anions made or broken, so its mean needn't be the difference of the mean levels. A carrier counts as spread if under about half of it lies in a sphere of 15 atoms' volume. So small a cell can't hold a shallow, hydrogen-like state. A state with no unpaired electron is spin-restricted. Each method has its own state of each charge, which is the lowest that it found, except that one with a spread carrier has to be 0.7 eV lower to count, and one with a carrier trapped elsewhere 0.5 eV. Charges that weren't tried can be lower, as the film itself can trap further carriers. A bond is any contact within 0.45 Å of the covalent radii's sum that no third atom bridges at over 80°. Formation energies have the Fermi level at the method's own valence edge, and exchange atoms with fcc Pd and hcp Y. They leave out what the glass itself gained, where undoing the defect shows a gain. If the Pd held all the change, its formal valence would be the charge plus 3. An atom's spin or share is that in its Voronoi cell.", "charges_tried": ["+1", "0", "−1", "−2", "−3"], "site": "6 of 6", "place_angstrom": [4.27, 2.02, 10.8], "bonds_of_the_Y_that_was_there_in_r2scan": "O at 2.17, O at 2.27, O at 2.36, O at 2.38, O at 2.46, O at 2.46, O at 2.61 Å", "the_host_cells_atoms_by_number_of_bonds_in_r2scan": {"O": {"3": 6, "4": 49, "5": 8}, "Y": {"5": 8, "6": 24, "7": 10}}, "structure_before_relaxing_made_from_the_r2scan_host": {"lattice_angstrom": [[11.605, -0.215, 0.183], [-0.215, 11.305, 0.391], [0.176, 0.379, 11.772]], "positions_angstrom": {"O1": [-0.41, 0.93, 12.12], "O2": [6.47, 3.55, 2.12], "O3": [4.42, 1.13, 8.62], "O4": [11.68, 0.71, 3.46], "O5": [8.88, 2.9, -0.3], "O6": [1.23, 11.81, 10.19], "O7": [3.0, 3.74, 3.3], "O8": [2.15, 9.4, 5.01], "O9": [9.16, 2.16, 5.66], "O10": [8.47, 10.74, 4.76], "O11": [7.64, 7.24, 1.96], "O12": [4.98, 7.55, 0.39], "O13": [8.04, 4.28, 8.83], "O14": [4.86, 3.92, 7.53], "O15": [8.66, 6.51, 5.47], "O16": [3.49, 5.86, 12.77], "O17": [0.85, 2.41, 6.83], "O18": [4.83, 4.09, 11.11], "O19": [11.3, 9.47, 8.98], "O20": [5.01, 6.1, 3.46], "O21": [5.11, 1.3, 1.24], "O22": [7.23, 9.46, 10.69], "O23": [4.6, -0.33, 10.94], "O24": [2.34, 4.78, 6.67], "O25": [6.36, 1.34, 4.34], "O26": [8.98, 1.95, 2.37], "O27": [11.36, -3.45, 5.2], "O28": [9.47, 0.13, 8.79], "O29": [1.27, 5.85, 9.19], "O30": [10.18, 9.02, 3.08], "O31": [7.47, 10.83, 1.96], "O32": [4.38, 6.94, 6.11], "O33": [2.37, 1.24, 0.44], "O34": [9.74, 6.92, 9.36], "O35": [5.02, 9.41, 8.68], "O36": [10.98, -0.19, 6.25], "O37": [11.0, 2.53, 9.35], "O38": [3.23, 0.76, 3.18], "O39": [2.44, 7.26, 3.02], "O40": [6.64, 6.77, 8.23], "O41": [6.85, 1.7, 10.5], "O42": [1.17, 6.44, 0.11], "O43": [11.4, 6.46, 3.01], "O44": [8.24, 9.14, 7.31], "O45": [4.02, 2.17, 5.59], "O46": [4.13, 6.34, 9.62], "O47": [10.5, 8.8, 11.59], "O48": [11.62, 3.65, 3.72], "O49": [10.12, 5.8, 12.34], "O50": [1.66, 9.56, 1.69], "O51": [8.98, 4.79, 3.36], "O52": [2.45, 3.23, 9.67], "O53": [2.2, -0.04, 7.03], "O54": [4.93, 9.97, 5.59], "O55": [4.92, 9.47, 2.63], "O56": [7.24, 1.13, 7.72], "O57": [1.97, 8.42, 8.15], "O58": [10.48, 4.89, 6.88], "O59": [6.31, 4.12, 5.04], "O60": [6.84, 8.33, 4.67], "O61": [0.95, 3.95, 12.55], "O62": [1.82, 8.77, -0.97], "O63": [6.85, 6.02, 11.0], "Y64": [6.01, 2.39, 6.48], "Y65": [12.11, 10.28, 11.99], "Y66": [0.63, 9.45, 6.77], "Y67": [9.24, 9.2, 9.6], "Y68": [9.89, -0.1, 2.38], "Y69": [11.25, 1.9, 5.21], "Y70": [2.97, 6.59, 7.81], "Y71": [7.95, 2.93, 3.99], "Y72": [4.12, 8.07, 4.18], "Y73": [10.21, 3.65, 1.7], "Y74": [6.04, 11.23, 9.72], "Y75": [6.54, 8.94, 1.12], "Y76": [1.57, 5.32, 2.31], "Y77": [12.02, 4.1, 8.07], "Y78": [7.13, 6.16, 3.88], "Y79": [2.92, 10.37, 9.27], "Y80": [4.12, 4.8, 5.22], "Y81": [8.73, 6.05, 7.61], "Y82": [3.48, 10.9, 1.71], "Y83": [4.79, 2.4, 3.14], "Y84": [0.05, 0.7, 8.11], "Y85": [0.46, 7.74, 9.99], "Y86": [3.21, 11.25, 5.59], "Y87": [0.73, 8.62, 3.51], "Y88": [3.0, 2.51, 7.56], "Y89": [2.8, 7.74, 0.74], "Y90": [7.24, 1.73, 0.84], "Y91": [6.44, 10.56, 4.01], "Y92": [8.85, 5.36, 10.76], "Y93": [1.61, 2.08, 2.36], "Y94": [0.57, 1.98, -0.86], "Y95": [9.12, 8.68, 5.16], "Y96": [5.59, 5.66, 12.82], "Y97": [9.82, 7.26, 1.63], "Y98": [5.84, 4.81, 9.26], "Y99": [2.65, 5.15, 10.88], "Y100": [10.55, 5.49, 4.78], "Y101": [6.04, 8.44, 6.84], "Y102": [8.75, 2.23, 9.43], "Y103": [8.59, 11.41, 6.92], "Y104": [5.78, 7.83, 10.08], "Pd105": [4.27, 2.02, 10.8]}}, "gap_in_hse06_ev": 5.1, "gap_in_r2scan_ev": 4.08, "levels": [{"charges": "+1/0", "above_valence_edge_in_hse06_ev": 1.47, "below_conduction_edge_in_hse06_ev": 3.63, "above_valence_edge_in_r2scan_ev": 0.82}, {"charges": "0/−1", "above_valence_edge_in_hse06_ev": 1.1, "below_conduction_edge_in_hse06_ev": 4.0, "above_valence_edge_in_r2scan_ev": 0.49}, {"charges": "−1/−2", "above_valence_edge_in_hse06_ev": 2.95, "below_conduction_edge_in_hse06_ev": 2.15, "above_valence_edge_in_r2scan_ev": 2.28}, {"charges": "−2/−3", "above_valence_edge_in_hse06_ev": 2.67, "below_conduction_edge_in_hse06_ev": 2.43, "above_valence_edge_in_r2scan_ev": 1.79}, {"charges": "+1/−1", "above_valence_edge_in_hse06_ev": 1.29, "below_conduction_edge_in_hse06_ev": 3.81, "above_valence_edge_in_r2scan_ev": 0.65}, {"charges": "−1/−3", "above_valence_edge_in_hse06_ev": 2.81, "below_conduction_edge_in_hse06_ev": 2.29, "above_valence_edge_in_r2scan_ev": 2.04}], "vertical_levels": [{"from_charge": "+1", "to_charge": "0", "above_valence_edge_in_hse06_ev": 3.3, "below_conduction_edge_in_hse06_ev": 1.8}, {"from_charge": "0", "to_charge": "−1", "above_valence_edge_in_hse06_ev": 2.36, "below_conduction_edge_in_hse06_ev": 2.74}, {"from_charge": "−1", "to_charge": "0", "above_valence_edge_in_hse06_ev": 0.03, "below_conduction_edge_in_hse06_ev": 5.08}, {"from_charge": "−1", "to_charge": "−2", "above_valence_edge_in_hse06_ev": 4.63, "below_conduction_edge_in_hse06_ev": 0.47}, {"from_charge": "−2", "to_charge": "−1", "above_valence_edge_in_hse06_ev": 1.3, "below_conduction_edge_in_hse06_ev": 3.8}, {"from_charge": "−2", "to_charge": "−3", "above_valence_edge_in_hse06_ev": 4.91, "below_conduction_edge_in_hse06_ev": 0.19}, {"from_charge": "−3", "to_charge": "−2", "above_valence_edge_in_hse06_ev": 1.52, "below_conduction_edge_in_hse06_ev": 3.58}], "u_by_charge_in_hse06_ev": {"0": -0.37, "−1": 1.85, "−2": -0.27}, "states_in_hse06": [{"charge": "+1", "unpaired_electrons": 0, "carriers": "on or beside the defect", "lowest_of_the_charges_tried_at_fermi_levels": "below 1.29 eV", "formation_energy_in_r2scan_ev": 7.99, "correction_included_in_hse06_ev": 0.09, "bonds_of_the_added_Pd": "O at 1.97, O at 2.00, O at 2.06, O at 2.06, O at 2.08, O at 2.08 Å", "other_minima": [{"uncorrected_energy_over_this_in_hse06_ev": 0.56, "unpaired_electrons": 2}], "unpaired_electrons_tried_in_either_method": [0, 2, 4], "starts": {"HSE06": 2, "r²SCAN": 19}, "largest_force_ev_per_angstrom": 0.028, "relaxed_positions_of_atoms_that_moved_over_0.15_angstrom": {"O1": [0.04, 1.03, 12.47], "O3": [4.27, 1.08, 9.05], "O4": [11.63, 0.68, 3.6], "O6": [1.04, 11.71, 10.18], "O7": [3.16, 3.93, 3.5], "O16": [3.59, 5.73, 12.74], "O18": [4.55, 3.61, 10.8], "O23": [4.99, -0.37, 11.19], "O25": [6.37, 1.42, 4.17], "O33": [2.64, 1.13, 0.09], "O52": [2.05, 3.4, 9.38], "O63": [6.7, 5.87, 11.06], "Y64": [6.11, 2.43, 6.34], "Y73": [10.32, 3.75, 1.74], "Y76": [1.71, 5.2, 2.39], "Y78": [7.19, 6.27, 3.97], "Y93": [1.38, 1.74, 2.09], "Y94": [0.65, 1.94, -1.02], "Y96": [5.66, 5.91, 13.07], "Y98": [5.76, 4.61, 9.32], "Pd105": [4.69, 1.66, 11.01]}}, {"charge": "0", "unpaired_electrons": 1, "carriers": "on or beside the defect", "formation_energy_in_r2scan_ev": 8.81, "bonds_of_the_added_Pd": "O at 1.87, O at 1.97, O at 2.09, O at 2.11 Å", "atoms_with_most_spin": [{"atom": "O18", "spin": 0.48, "from_the_added_atom_angstrom": 1.9, "bonds": "Pd at 1.87, Y at 2.31, Y at 2.46 Å"}, {"atom": "Pd105", "spin": 0.41}], "other_minima": [{"uncorrected_energy_over_this_in_hse06_ev": 0.81, "unpaired_electrons": 3}], "unpaired_electrons_tried_in_either_method": [1, 3], "starts": {"HSE06": 3, "r²SCAN": 18}, "largest_force_ev_per_angstrom": 0.016, "relaxed_positions_of_atoms_that_moved_over_0.15_angstrom": {"O1": [-0.18, 0.97, 12.22], "O2": [6.34, 3.49, 2.07], "O3": [4.53, 0.89, 8.04], "O18": [4.56, 3.75, 10.9], "O21": [5.57, 0.81, 2.04], "O23": [4.68, -0.08, 10.97], "O25": [6.44, 1.3, 4.64], "O31": [7.65, 10.73, 1.89], "O33": [2.68, 1.4, 0.36], "O41": [6.7, 1.77, 10.55], "O52": [2.13, 3.44, 9.42], "O56": [7.34, 1.23, 7.82], "O63": [6.68, 5.86, 11.07], "Y64": [5.9, 2.26, 6.58], "Y83": [4.82, 2.39, 3.34], "Y96": [5.59, 5.81, 13.06], "Pd105": [4.66, 1.89, 11.07]}}, {"charge": "−1", "unpaired_electrons": 0, "carriers": "on or beside the defect", "lowest_of_the_charges_tried_at_fermi_levels": "above 1.29 eV and below 2.81 eV", "formation_energy_in_r2scan_ev": 9.29, "correction_included_in_hse06_ev": 0.08, "bonds_of_the_added_Pd": "O at 2.01, O at 2.06, O at 2.11, O at 2.11 Å", "other_minima": [{"uncorrected_energy_over_this_in_hse06_ev": 0.2, "unpaired_electrons": 0}], "unpaired_electrons_tried_in_either_method": [0, 2], "starts": {"HSE06": 2, "r²SCAN": 17}, "largest_force_ev_per_angstrom": 0.027, "relaxed_positions_of_atoms_that_moved_over_0.15_angstrom": {"O1": [-0.2, 0.96, 12.19], "O3": [4.54, 0.88, 8.0], "O18": [4.71, 3.99, 11.2], "O21": [5.59, 0.8, 2.09], "O23": [4.65, -0.08, 10.93], "O25": [6.44, 1.27, 4.68], "O31": [7.64, 10.72, 1.86], "O33": [2.66, 1.45, 0.39], "O41": [6.69, 1.84, 10.53], "O52": [2.15, 3.44, 9.44], "O56": [7.36, 1.22, 7.84], "Y64": [5.92, 2.26, 6.61], "Y82": [3.6, 11.01, 1.73], "Y83": [4.83, 2.36, 3.38], "Y94": [0.72, 1.97, -0.9], "Y98": [5.79, 4.66, 9.38], "Pd105": [4.66, 1.98, 11.11]}}, {"charge": "−2", "unpaired_electrons": 1, "carriers": "on or beside the defect", "formation_energy_in_r2scan_ev": 11.58, "correction_included_in_hse06_ev": 0.34, "bonds_of_the_added_Pd": "O at 2.10, O at 2.20, O at 2.49, Y at 2.88 Å", "atoms_with_most_spin": [{"atom": "Pd105", "spin": 0.76}], "unpaired_electrons_tried_in_either_method": [1, 3], "starts": {"HSE06": 1, "r²SCAN": 17}, "largest_force_ev_per_angstrom": 0.029, "relaxed_positions_of_atoms_that_moved_over_0.15_angstrom": {"O3": [4.56, 0.91, 7.98], "O21": [5.58, 0.81, 2.03], "O23": [4.56, -0.2, 10.79], "O25": [6.42, 1.28, 4.65], "O31": [7.63, 10.68, 1.92], "O41": [7.03, 1.54, 10.61], "O52": [2.13, 3.44, 9.46], "O56": [7.36, 1.24, 7.81], "Y64": [5.91, 2.27, 6.61], "Y65": [12.24, 10.35, 12.05], "Y82": [3.59, 11.04, 1.64], "Y83": [4.83, 2.37, 3.36], "Pd105": [4.6, 2.0, 10.93]}}, {"charge": "−3", "unpaired_electrons": 0, "carriers": "on or beside the defect", "lowest_of_the_charges_tried_at_fermi_levels": "above 2.81 eV", "formation_energy_in_r2scan_ev": 13.36, "correction_included_in_hse06_ev": 0.77, "bonds_of_the_added_Pd": "O at 2.03, O at 2.09, Y at 3.06, Y at 3.45 Å", "unpaired_electrons_tried_in_either_method": [0, 2], "starts": {"HSE06": 1, "r²SCAN": 17}, "largest_force_ev_per_angstrom": 0.026, "relaxed_positions_of_atoms_that_moved_over_0.15_angstrom": {"O2": [6.4, 3.63, 2.34], "O3": [4.53, 0.9, 8.19], "O4": [11.63, 0.83, 3.36], "O14": [4.81, 3.84, 7.71], "O18": [5.66, 3.81, 11.42], "O21": [5.66, 0.84, 2.01], "O23": [4.67, -0.68, 10.94], "O25": [6.39, 1.3, 4.67], "O26": [8.81, 1.94, 2.33], "O29": [1.19, 5.98, 9.17], "O31": [7.68, 10.38, 2.06], "O33": [2.21, 1.11, 0.5], "O41": [7.29, 1.27, 10.7], "O46": [4.12, 6.16, 9.74], "O52": [2.09, 3.47, 9.45], "O56": [7.35, 1.21, 7.85], "O59": [6.28, 4.07, 5.18], "Y64": [5.92, 2.27, 6.64], "Y74": [5.95, 11.26, 9.85], "Y82": [3.67, 11.04, 1.55], "Y83": [4.79, 2.37, 3.35], "Y88": [3.01, 2.44, 7.71], "Y90": [7.03, 2.04, 0.75], "Y91": [6.4, 10.65, 3.88], "Y98": [5.86, 4.7, 9.4], "Y99": [2.38, 5.2, 10.91], "Pd105": [3.98, 2.74, 11.81]}}]}